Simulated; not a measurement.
{"series": "Loss of SMe from MCl2(SMe) as a radical, in the gas", "what_changes": "the central atom, M", "about": "These values are gathered from the members' own records, and the series may have further members that aren't given here. A pair of members is compared in the methods that have both. The methods disagree on it if two put it in opposite orders, each by more than any stated margin, and it's otherwise too close to tell if one is within that margin. Signs are counted likewise. A percentage is null where the mean size is within the margin. Agreement between methods doesn't show that they're right.", "quantities": [{"quantity": "the reaction's enthalpy at 298 K, in kJ/mol", "methods_and_checks": [{"for": ["ScCl2(SMe)", "YCl2(SMe)", "LaCl2(SMe)"], "about": "Single points, in Gaussian bases, on PBE0-D3(BJ) structures, with shared vibrational and spin–orbit terms. CCSD(T) is in a triple-zeta basis, with MP2's correction to quadruple zeta. A member may never have been made. The check that follows covers only the members that are marked as within it. On 30 measured transition metals' bond enthalpies (nearly all to F, Cl or methyl, and none of them to Zr or Hf), ωB97M-V is off by a mean of 18 kJ/mol (4.8%), and passes the marks that were set beforehand."}, {"for": ["BCl2(SMe)", "AlCl2(SMe)", "GaCl2(SMe)", "InCl2(SMe)", "PCl2(SMe)", "AsCl2(SMe)", "SbCl2(SMe)", "BiCl2(SMe)"], "about": "Single points, in Gaussian bases, on PBE0-D3(BJ) structures, with shared vibrational and spin–orbit terms. CCSD(T) is in a triple-zeta basis, with MP2's correction to quadruple zeta. A member may never have been made. The check that follows covers only the members that are marked as within it. On 36 measured main-group bond enthalpies (nearly all to H, halogens or alkyls, and none of them to Ga or In), ωB97M-V is off by a mean of 10 kJ/mol (3.1%), and passes the marks that were set beforehand."}], "members": [{"member": "ScCl2(SMe)", "ωB97M-V": 343.4, "PBE0-D3(BJ)": 348.0, "r²SCAN-D4": 353.3, "ωB97M(2)": 352.4, "CCSD(T)": 358.9}, {"member": "YCl2(SMe)", "ωB97M-V": 364.3, "PBE0-D3(BJ)": 355.7, "r²SCAN-D4": 355.9, "ωB97M(2)": 355.5, "CCSD(T)": 362.5}, {"member": "LaCl2(SMe)", "ωB97M-V": 371.6, "PBE0-D3(BJ)": 359.8, "r²SCAN-D4": 357.6, "ωB97M(2)": 362.3, "CCSD(T)": 360.6}, {"member": "BCl2(SMe)", "ωB97M-V": 436.6, "PBE0-D3(BJ)": 422.9, "r²SCAN-D4": 410.7, "ωB97M(2)": 435.9, "CCSD(T)": 427.7}, {"member": "AlCl2(SMe)", "ωB97M-V": 371.1, "PBE0-D3(BJ)": 353.7, "r²SCAN-D4": 350.5, "ωB97M(2)": 366.9, "CCSD(T)": 366.7}, {"member": "GaCl2(SMe)", "ωB97M-V": 314.0, "PBE0-D3(BJ)": 309.4, "r²SCAN-D4": 305.6, "ωB97M(2)": 321.8, "CCSD(T)": 323.0}, {"member": "InCl2(SMe)", "ωB97M-V": 271.7, "PBE0-D3(BJ)": 263.0, "r²SCAN-D4": 257.5, "ωB97M(2)": 274.7, "CCSD(T)": 271.3}, {"member": "PCl2(SMe)", "ωB97M-V": 260.9, "PBE0-D3(BJ)": 254.8, "r²SCAN-D4": 247.6, "ωB97M(2)": 262.2, "CCSD(T)": 255.7}, {"member": "AsCl2(SMe)", "ωB97M-V": 236.9, "PBE0-D3(BJ)": 239.6, "r²SCAN-D4": 234.2, "ωB97M(2)": 244.5, "CCSD(T)": 238.3}, {"member": "SbCl2(SMe)", "ωB97M-V": 241.4, "PBE0-D3(BJ)": 244.2, "r²SCAN-D4": 239.0, "ωB97M(2)": 248.5, "CCSD(T)": 244.0}, {"member": "BiCl2(SMe)", "ωB97M-V": 210.0, "PBE0-D3(BJ)": 215.9, "r²SCAN-D4": 211.8, "ωB97M(2)": 217.3, "CCSD(T)": 215.3}], "agreement": {"margin": 4.0, "all methods": {"on_each_member's_sign": {"agree": 11, "disagree": 0}, "on_each_pair's_order": {"agree": 48, "disagree": 2, "too_close_to_tell": 5}}, "PBE0-D3(BJ) against ωB97M-V": {"on_each_member's_sign": {"agree": 11, "disagree": 0}, "on_each_pair's_order": {"agree": 53, "disagree": 0, "too_close_to_tell": 2}, "mean_difference": -4.99, "mean_absolute_difference_as_percent_of_the_mean_size": 2.5, "mean_absolute_difference_in_changes_between_members_as_percent_of_their_mean_size": 11.1}, "r²SCAN-D4 against ωB97M-V": {"on_each_member's_sign": {"agree": 11, "disagree": 0}, "on_each_pair's_order": {"agree": 50, "disagree": 1, "too_close_to_tell": 4}, "mean_difference": -8.93, "mean_absolute_difference_as_percent_of_the_mean_size": 3.6, "mean_absolute_difference_in_changes_between_members_as_percent_of_their_mean_size": 14.2}, "ωB97M(2) against ωB97M-V": {"on_each_member's_sign": {"agree": 11, "disagree": 0}, "on_each_pair's_order": {"agree": 52, "disagree": 0, "too_close_to_tell": 3}, "mean_difference": 1.83, "mean_absolute_difference_as_percent_of_the_mean_size": 1.9, "mean_absolute_difference_in_changes_between_members_as_percent_of_their_mean_size": 9.2}, "CCSD(T) against ωB97M-V": {"on_each_member's_sign": {"agree": 11, "disagree": 0}, "on_each_pair's_order": {"agree": 51, "disagree": 0, "too_close_to_tell": 4}, "mean_difference": 0.191, "mean_absolute_difference_as_percent_of_the_mean_size": 1.9, "mean_absolute_difference_in_changes_between_members_as_percent_of_their_mean_size": 10.8}}}, {"quantity": "the length of the bond that breaks, in Å", "methods_and_checks": ["Relaxed in PBE0-D3(BJ), in the DFT code. On 33 measured gas-phase bond lengths, PBE0-D3(BJ) is off by a mean of 0.009 Å (0.5%), and passes the marks that were set beforehand."], "members": [{"member": "ScCl2(SMe)", "PBE0-D3(BJ)": 2.347}, {"member": "YCl2(SMe)", "PBE0-D3(BJ)": 2.51}, {"member": "LaCl2(SMe)", "PBE0-D3(BJ)": 2.641}, {"member": "BCl2(SMe)", "PBE0-D3(BJ)": 1.776}, {"member": "AlCl2(SMe)", "PBE0-D3(BJ)": 2.15}, {"member": "GaCl2(SMe)", "PBE0-D3(BJ)": 2.157}, {"member": "InCl2(SMe)", "PBE0-D3(BJ)": 2.35}, {"member": "PCl2(SMe)", "PBE0-D3(BJ)": 2.079}, {"member": "AsCl2(SMe)", "PBE0-D3(BJ)": 2.209}, {"member": "SbCl2(SMe)", "PBE0-D3(BJ)": 2.39}, {"member": "BiCl2(SMe)", "PBE0-D3(BJ)": 2.48}]}]}